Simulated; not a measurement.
{"formula": "GaF2", "space_group": "C2/c", "property": "orbital make-up of the electronic states", "method": {"name": "r²SCAN, with Löwdin's projections of the states", "program": "our DFT code", "known_error": "In our tests on 61 crystals, our DFT code and VASP agreed within 0.05 eV on a centre and 1 point on a share nine times in ten, but another choice of orbitals often changes a share by 10 to 60% of itself, and typically moves a centre by 0.1 eV, or by 0.3 for an early metal's d and 0.7 for a metal's p."}, "notes": ["Our DFT code projects the states on free atoms' orbitals, made orthogonal by Löwdin's method, and our own script averages over energy, so counts and shares are approximate.", "A shell's centre is the mean energy of the middle 80% of its filled states, over all its element's atoms, and its marks are the means around their 10% and 90% points. Its count includes its share of the bonds, so a formally empty shell has one too.", "What a shell has below the lowest energy that is counted, as in the 2s bands of N, O and F, is left out, so its count can be short.", "Energies are from the valence-band top, and states are counted down to −12 eV, or −17 for Ga 4s. A shell may have gaps between its marks, so its centre is a mean and needn't be a level. Weight in a distant band can pull a mark far out, and the centre too.", "The shares of the highest filled and the lowest empty state are means over any states that are degenerate with them. Those within 0.3 eV can differ, since a flatter band nearby can outweigh that state.", "The rest of the states lies in shells that aren't named, such as most elements' outer s, or in no orbital, as between the atoms.", "The remaining notes are on the crystal's structure and ground state.", "The gap of a halide in r²SCAN is typically 25 to 35% too narrow, by our tests."], "structure": {"cell": {"a": 12.691, "b": 4.897, "c": 5.381, "beta": 106.69}, "sites": [["Ga", "4c", 0.25, 0.25, 0], ["Ga", "4e", 0, 0.2469, 0.25], ["F", "8f", 0.1085, 0.1079, 0.9306], ["F", "8f", 0.2063, 0.4526, 0.681]], "relaxed_in": "r²SCAN", "starting_structure": "a calculated one from the Alexandria database"}, "values": {"filled_shells": {"Ga 4s": {"electrons_per_atom": 1.1, "centre_eV": -3.01, "lower_mark_eV": -8.5, "upper_mark_eV": -0.3}, "Ga 4p": {"electrons_per_atom": 0.6, "centre_eV": -5.25, "lower_mark_eV": -7.3, "upper_mark_eV": -1.1}, "F 2p": {"electrons_per_atom": 5.5, "centre_eV": -4.84, "lower_mark_eV": -7.1, "upper_mark_eV": -3.7}}, "shares_within_0.3_eV_of_the_valence_band_top_percent": {"Ga 4s": 76, "F 2p": 18, "Ga 4p": 6, "the rest": 1}, "shares_within_0.3_eV_of_the_conduction_band_bottom_percent": {"Ga 4p": 45, "Ga 4s": 28, "F 2p": 10, "the rest": 18}, "shares_of_the_highest_filled_state_percent": {"Ga 4s": 78, "F 2p": 17, "Ga 4p": 4, "the rest": 1}, "shares_of_the_lowest_empty_state_percent": {"Ga 4p": 46, "Ga 4s": 27, "F 2p": 8, "the rest": 18}}, "ground_state": {"method": "r²SCAN", "program": "our DFT code", "energy_above_hull_meV_per_atom": 96, "magnetic_order": "none"}, "run_times": {"this_property": ["Our DFT code, r²SCAN single point with density of states (12 atoms, 180 k-points, 1,584-point k-mesh for the density of states): 24 s on 16 vCPUs (AMD EPYC)."]}}